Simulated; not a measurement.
{"step": "Rh(CH3)F5* → RhF5* + CH3*", "face": "RhAl(110)", "about": "Part of a network of reactions for the thermal atomic layer deposition of RhAl on itself. The slab was cut from the crystal at rev-vdW-DF2's lattice (a = 2.990 Å), and is 6.4 Å thick, with its lowest 50% of atoms held and Al and Rh outermost. In rev-vdW-DF2 it had the lowest surface energy of 8 endings of 5 low-index faces that aren't polar, each in its smallest cell, at chemical potentials midway between those of the film's equilibria with its two neighbouring solids. In rev-vdW-DF2's tests of this slab with Cl, CO and an adatom, a finer k-mesh than the energies' moved an energy of adsorption by up to 0.04 eV (2.3%), a wider cell (where the site was the same) by 0.009 eV (0.5%), and more held layers by 0.06 eV (3.7%), where the percentages are of those energies' mean size.", "method": "Plane-wave PAW DFT in our DFT code. rev-vdW-DF2 made the structures and vibrations, from starts that learned potentials proposed, and r²SCAN+rVV10, optB88-vdW and RPBE are single points on those structures. optB88-vdW is close kin to rev-vdW-DF2, so their agreement shows little, and RPBE has no dispersion, so it binds large fragments too weakly. A star marks what is adsorbed. Each fragment is alone in its cell on a clean face, where a film that grows is crowded and rough. Energies are electronic, with no zero-point energy unless they say so. The slab is Al32Rh32, with its lowest 32 atoms held, in a cell of 1.01 nm² by 25 Å, with a dipole correction. Its k-mesh is 2×2 shifted for structures and 3×3 for energies, which are extrapolated from a Gaussian smearing of 0.2 eV. Each energy had a search for lower electronic states. rev-vdW-DF2's also tested for a magnet, and the other methods have spin only where it found one. Wavenumbers are with the slab held still, so by the reduced mass the stretch of a bond to one of its atoms is too low, by up to about half where that atom is much the lighter. Reactants and products are each at their lowest found, and apart, from runs that aren't among those timed here. Atoms count as bonded within 1.22 times the sum of their covalent radii plus 0.1 Å, and hollows of different stacking aren't told apart.", "search": "The learned potential PET-MAD began 36 scans and 80 guesses with the bonds half made, and refined the lowest. Another learned potential climbed from 32 copies of the lowest tops. A second search began from a low pose of Rh(CH3)F5* that DFT had relaxed, and DFT also tried pulling that apart. DFT tried 4 of the lowest paths, and a lower one may exist. Moves between sites and conformers are taken to be faster than the step. One calculator jumped between all these structures, which is the likely cause of any warning on its trajectory's energy.", "known_errors": ["Against 15 barriers of small molecules on Ru, Rh, Ir and NiAl, derived from measurements (three are those of functionals that match molecular beams, one of them RPBE), the mean absolute error was 0.41 eV (46% of the mean size) in rev-vdW-DF2, 0.50 (55%) in r²SCAN+rVV10, 0.35 (39%) in optB88-vdW and 0.16 (18%) in RPBE. On average rev-vdW-DF2 put the 7 from the gas 0.56 eV (77%) too low, the 5 splittings on the surface 0.29 eV (31%) too low and the 3 recombinations 0.28 eV (22%) too high. In rev-vdW-DF2, 29 differences between them of over 0.2 eV (0.87 on average) were 58% off, and 86% had the right sign. So rev-vdW-DF2 missed our pass mark (0.2 eV and 25%, with differences under 50% off and 85% right in sign). RPBE met it. Trends between faces are barely tested. No measured case had a halogen, a precursor or a large ligand, or was on Mo or a silicide.", "In all 26 whole reactions that were checked against tabulated enthalpies (of metal halides, carbonyls and RuO₄), all four methods put the way from the gaseous precursor to the film too far uphill, by a mean 1.6 to 1.9 eV a molecule (47% to 57% of the mean size). Their spread doesn't show this error, and how it's shared among the steps is unknown.", "A random 162 steps were searched again on PET-MAD alone, about three times as hard and from another seed. In rev-vdW-DF2 its top was over 0.1 eV lower (about 14% of a typical barrier) in 24, and that much higher in 11. Only 10 of the lower ones were converged saddles that lead to the products, and those were at most 0.5 eV lower.", "As a test of the program alone, VASP made r²SCAN+rVV10 single points on the same structures for 1099 steps of smaller fragments without spin. Its barriers differed from our DFT code's by a mean 0.004 eV (0.6% of their mean size), and by at most 0.03."], "outcome": "On the lowest proposed path DFT couldn't converge this step's saddle, so the barrier is only an estimate, which may be too high or too low. The top is no stationary point: DFT relaxed it with its reacting coordinates held where PET-MAD's path was highest, and with springs on any other bond within the adsorbate that was about to part. ", "reaction_energy_eV": {"rev-vdW-DF2": -1.24, "r²SCAN+rVV10": -1.49, "optB88-vdW": -1.27, "RPBE": -0.92, "range": "0.57 eV, 46% of their mean size (0.25 eV without RPBE)", "signs": "agree"}, "in_rev-vdW-DF2": {"apart": {"Rh(CH3)F5*": "F to 1 Al (×2); F to 1 Rh", "RhF5*": "Rh to 1 Rh; F to 1 Al (×4)", "CH3*": "C to 1 Al and 2 Rh"}, "at_the_top": {"bonds_to_the_slab_Å": {"Rh1–Al(s)": [2.5], "Rh1–Rh(s)": [2.66, 2.94], "C2–Rh(s)": [2.28], "C2–Al(s)": [2.35], "F7–Al(s)": [1.76], "F8–Rh(s)": [2.2], "F9–Al(s)": [1.77], "F10–Al(s)": [1.79]}, "own_bonds_Å": {"Rh1–F6": 1.91, "Rh1–F7": 2.29, "Rh1–F8": 2.05, "Rh1–F9": 2.29, "Rh1–F10": 2.28}, "bader_charge_e": -3.0, "bader_charges_e": {"Rh1": 0.87, "C2": -0.4, "F6": -0.53, "F7": -0.84, "F8": -0.59, "F9": -0.83, "F10": -0.79}, "work_function_eV": {"clean": 5.05, "with_it": 6.24}, "d_band_centre_of_the_bonded_atoms_when_clean_eV": -1.61, "moment_of_the_cell_μB": 1.42, "largest_move_of_a_slab_atom_Å": 0.5, "structure_Å": "Rh1 0.00 0.00 2.02; C2 2.59 0.91 1.86; H3 2.96 1.95 2.00; H4 3.38 0.22 2.21; H5 1.84 0.83 2.68; F6 -0.53 0.51 3.79; F7 1.65 -1.58 2.13; F8 -0.92 -1.83 2.03; F9 0.14 2.28 1.83; F10 -2.10 0.72 1.49; Al(s) -1.26 0.50 -0.09; Rh(s) 1.50 0.55 -0.11; Rh(s) -0.41 -1.99 -0.11; Al(s) 3.95 0.40 0.01; Al(s) 2.20 -1.97 0.50; Al(s) 0.41 2.97 0.22"}}, "run_times": ["a search for a fragment's poses with the learned potential PET-MAD (74 atoms): 873 s on 16 vCPUs (AMD EPYC).", "a search for a step's saddles with the learned potential PET-MAD, 2 runs (74 atoms): 1,952 to 2,907 s each on 16 vCPUs (AMD EPYC, Intel Xeon).", "rev-vdW-DF2 search for a saddle and its ends in our DFT code, with the learned potential PET-MAD choosing the steps, 3 runs (74 atoms): 613 to 5,786 s each on 16 vCPUs (AMD EPYC, Intel Xeon).", "rev-vdW-DF2 relaxation of a slab in our DFT code (64 atoms): 21 s on 16 vCPUs (AMD EPYC).", "rev-vdW-DF2 single point on a slab in our DFT code, with a search for lower electronic states, 3 runs (64 to 74 atoms): 12 to 298 s each on 16 vCPUs (AMD EPYC, Intel Xeon).", "r²SCAN+rVV10 single point on a slab in our DFT code, with a search for lower electronic states, 2 runs (64 to 74 atoms): 72 to 208 s each on 16 vCPUs (AMD EPYC).", "optB88-vdW single point on a slab in our DFT code, with a search for lower electronic states, 2 runs (64 to 74 atoms): 21 to 141 s each on 16 vCPUs (AMD EPYC).", "RPBE single point on a slab in our DFT code, with a search for lower electronic states, 2 runs (64 to 74 atoms): 18 to 303 s each on 16 vCPUs (AMD EPYC, Intel Xeon).", "searches for saddles and their ends with a learned potential, and not DFT (74 atoms): 40 s on one shared H100.", "rev-vdW-DF2 force constants of an adsorbate by finite differences in our DFT code, 2 runs (74 atoms): 703 to 3,454 s each on 16 vCPUs (Intel Xeon)."]}